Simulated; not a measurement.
{"formula": "Al3O3N", "space_group": "R-3m", "property": "point defect", "of": {"defect": "Al vacancy", "site": ["Al", "3a", 0, 0, 0]}, "method": {"name": "r²SCAN supercell at one k-point, searched from several starting structures in PBEsol, corrected for its size, and set against HSE06's band edges", "program": "VASP 6.6.1, with our DFT code for the band edges and the permittivity, and pydefect 0.10.1 for the correction", "known_error": "This sort of defect wasn't checked systematically, but donors' levels deeper than 0.1 eV were 0.4 eV from measured ones on average, and anion vacancies' 0.6 eV, and localised holes were up to 0.8 eV too deep; formation energies were 0.5 eV off for Schottky and Frenkel pairs, nearly all in halides, and a like calculation of neutral oxygen vacancies was 0.8 eV off."}, "notes": ["At a charge of −1 or above, the vacancy's holes can bond the anions around it in many ways. So further starting structures brought those anions together, or moved one towards the empty site. The most promising new structures, if any, were also relaxed in r²SCAN, and count where it finds them clearly lower. A still lower one isn't ruled out.", "The remaining notes are on the crystal's structure and ground state.", "The gap in r²SCAN is typically 20 to 30% too narrow, by our tests."], "caution": "Some of these results are doubtful; see the notes after them.", "structure": {"cell": {"a": 5.617, "c": 13.954}, "sites": [["Al", "3a", 0, 0, 0], ["Al", "6c", 0, 0, 0.3675], ["Al", "9d", 0.5, 0, 0.5], ["O", "18h", 0.1579, 0.8421, 0.0826], ["N", "6c", 0, 0, 0.2376]], "relaxed_in": "r²SCAN", "starting_structure": "a calculated one from the Materials Project"}, "values": {"host_band_gap_eV": 5.85, "stable_charges": [-1, -2, -3], "further_charges_may_be_stable": true, "transition_levels": [{"charges": "-1/-2", "above_valence_band_eV": null, "below_conduction_band_eV": null}, {"charges": "-2/-3", "above_valence_band_eV": 2.36, "below_conduction_band_eV": 3.49, "kind": "hole localised at the defect"}], "formation_energy_with_fermi_level_at_valence_band_top_eV": {"-1": null, "-2": 9.29, "-3": 11.65}, "formation_energy_with_fermi_level_in_mid_gap_eV": 2.87, "growth_for_these_energies": {"favours_the_defect": "most", "chemical_potentials_from_elements_at_0_K_eV": {"Al": -2.23}, "in_equilibrium_with": ["the phases into which the crystal would decompose, in its place", "N₂ gas at 1000 K and 1 bar", "solid AlN from the Materials Project"]}, "opposite_growth": {"chemical_potentials_from_elements_at_0_K_eV": {"Al": 0.0}, "in_equilibrium_with": ["the phases into which the crystal would decompose, in its place", "elemental Al"], "adds_to_formation_energy_eV": 2.23}, "unpaired_electrons": {"-2": 1, "-3": 0}, "capture_of_a_carrier": {"charge_before": -2, "captures": "electron", "zero_phonon_line_eV": 3.49, "relaxation_energy_eV": 1.31, "mean_phonon_energy_meV": 79, "huang_rhys_factor": 16.7, "classical_barrier_to_nonradiative_capture_eV": 0.9, "emission_peak_if_radiative_eV": 2.18, "emission_width_at_300_K_eV": 0.79}}, "ground_state": {"method": "r²SCAN", "program": "our DFT code", "energy_above_hull_meV_per_atom": 57, "magnetic_order": "none"}, "notes_on_the_results": {"notes": ["Charges from +1 to −3 were calculated, in a supercell of 84 atoms whose images lie 9.8 Å apart. There, at one mean-value k-point, away from Γ, VASP relaxed 27 defect structures with PBEsol, and then, with r²SCAN, the best at each charge that the defect held. A relaxation stops, often at its first step in the second functional, once it is predicted to gain under 4 meV more in the first or 8 meV in the second, and that gain is counted. One that runs out of steps may have up to 50 meV left. The size correction (after Kumagai and Oba) uses a static permittivity of 9.6 to 10.2 by axis. Of three sites it is on the one that is lowest at a charge of −3, by 1.96 and 2.72 eV in PBEsol. Its other charges were started only there, and on another site its levels may differ.", "Aligned by the mean electrostatic potential, HSE06's valence-band top lies 0.78 eV below r²SCAN's, and its conduction-band bottom 0.06 eV above r²SCAN's, whose gap is 5.01 eV with the supercell's settings. Unless it is said below, a deep level stays put while those edges move, so its depth changes by that edge's shift.", "The level (−1/−2) isn't given: a further hole may well be held like the one before it, but this method can't show how deeply. At the level (−2/−3) the hole is localised on a single N (one with 4 Al neighbours). Its energy is taken from the orbital that it empties, in the distorted cell with that orbital filled, since r²SCAN would spread it out, and moves with the valence-band top from r²SCAN to HSE06. It isn't known whether the defect can turn positive.", "At a charge of −3, its 6 nearest O (at first 1.92 Å away) move about 0.25 Å outwards. At a charge of −2 the defect has the localised hole. 67% of its orbital is on one N. The N's 4 bonds to Al, of 1.81 to 1.93 Å, lengthen by between 0.06 and 0.20 Å.", "These energies put the crystal 57 meV per atom above its competing phases of other formulas, so it is taken as level with them, which narrows the chemical potentials' range or fixes them.", "At a charge of −2 the defect can capture an electron from the conduction-band bottom, which frees 3.49 eV. The atoms then move, by 1.3 amu^½ Å in mass-weighted distance, and give 1.31 eV to phonons, so the emission peaks at 2.18 eV. Of that relaxation, 0.43 eV is the correction for the cell's size, mostly for the ions' polarisation beyond it. The motion and its forces are only those within the cell. By the forces that set off that motion, the phonons' mean energy is 79 meV, and so the Huang–Rhys factor is 17. That makes the band 0.76 eV wide at half its height in the cold, and 0.79 eV at 300 K. The two states' parabolas cross 0.90 eV up, which is the classical barrier to capture without light. Any error in HSE06's gap passes into these energies. Stiff modes rule the phonons' mean energy, so the Huang–Rhys factor is a lower bound. In our tests in GaN, this method's emission peaks were 0.15 to 0.9 eV too low.", "These further numbers aren't settled. States at a charge of 0 and −1 aren't counted, since this method can't put a further, loosely held hole on the same footing as the trapped first one. If they are counted, then by r²SCAN's own states, at +1, 0, −1, −2 and −3, without the trapped one, the metastable (−1/−2) lies 0.27 eV above the valence-band top, (0/−3) lies 1.25 eV above the valence-band top and the metastable (0/−1) lies 2.41 eV above the valence-band top. A carrier in a wide orbital is counted from its band edge there, and moves with it from r²SCAN to HSE06. The energy of so spread a hole depends on the cell. At its one k-point, the perfect crystal's highest filled level lies 0.14 eV below the valence-band top.", "With the Fermi level at the valence-band top, N on Al's site and a distant vacancy of N together cost 4.1 eV less, so there this vacancy may turn into such a pair. By this method a hole also traps itself in the perfect crystal, by 0.80 eV, so no more than the rest of its depth binds it to the defect. Whether a charge more positive than −1 is stable isn't known, since that turns on an energy that this method can't give.", "These numbers aren't settled, and are only for information. With the Fermi level at the valence-band top, the formation energy came out at 8.80 eV or less at a charge of 0 and 9.04 eV or less at −1. A bound isn't a run's energy, but that of the next charge with a weakly bound carrier added.", "N₂ and O₂ are taken as no richer than at 1000 K and 1 bar, and all else is at 0 K. With the Fermi level less than 1.97 eV below the conduction-band bottom its energy is below zero, so it would form until it had pushed the Fermi level back. No growth is in equilibrium with so unstable a crystal. Its own atoms' chemical potentials are on average 0.06 eV higher than those that are used, and one element's may be many times that, which would shift the formation energies, but not the levels.", "The size correction reaches 2.7 eV, so the energy at a charge of −3 is less sure. HSE06 often makes so wide a gap too narrow, by a few tenths of an eV or, in the widest, by over 2 eV, so levels may lie further from one edge or both than is given, and one just inside the true gap may be missed. The edges' error also passes into the formation energies of charged states, and of those with a shallow or localised carrier.", "Another form of this crystal is 4 meV per atom lower, so this one may be unstable to a distortion that this supercell can't hold."]}, "run_times": {"this_property": ["Our DFT code, r²SCAN single point (14 atoms, 4×4×4 k-mesh): 5 s on 4 vCPUs (AMD EPYC).", "Our DFT code, HSE06 single point (14 atoms, 50 k-points): 9 s on 16 vCPUs (AMD EPYC).", "Our DFT code, r²SCAN single point with band energies (14 atoms, 5×5×5 k-mesh, bands at 4 k-points): 9 s on 4 vCPUs (AMD EPYC).", "Our DFT code, r²SCAN DFPT Γ-point phonons, permittivity and Born charges with their ground state (14 atoms, 4×4×4 k-mesh, further k-points of its own for the field's response): 13 s on 16 vCPUs (AMD EPYC).", "pydefect, finite-size charge corrections, 35 runs: 2 to 9 s each on 4 vCPUs, summing to 2.8 min.", "Its runs, timed or not, include those on the perfect crystal, and any on an element, but not those behind its hull of competing phases."]}}